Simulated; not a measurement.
{"formula": "CaRhBi2", "space_group": "P4/nmm", "property": "electric field gradients and quadrupole couplings", "method": {"name": "r²SCAN+rVV10", "program": "dft", "known_error": "In our tests on 74 crystals, none a known magnet or with a U, 83 quadrupole couplings lay typically 10% from the measured ones, but small ones can be far off, and in four salts with nearly degenerate d orbitals Fe's Mössbauer splittings were mostly 1.6 to 3 times too large."}, "notes": ["The gradients are for atoms at rest. Vzz is the tensor's principal value of largest size. A coupling is the size of eQVzz/h, for the isotope's tabulated quadrupole moment Q (Stone, IAEA, INDC(NDS)-0833, 2021, and for Bi arXiv:2503.19488). A site's number counts its element's sites in the structure's order. The gradients are calculated with harder PAW data than usual, which can change the gradients at elements other than Bi by about a tenth.", "Spin–orbit coupling is left out, which can move the gradients at and beside Bi. In our tests it moved some heavy elements' by next to nothing, and Bi's in Bi₂Se₃ by over half.", "The gradients are those of the magnetic state, whose order, uneven filling of the orbitals or slight distortion can give a site a gradient or an asymmetry that the structure's symmetry forbids. Where it makes a site's atoms differ, the largest is given. An NQR line leaves out the hyperfine field of that order, which would split it.", "The remaining notes are on the crystal's structure and ground state.", "The magnetic orders were compared without spin–orbit coupling, which is strong on Rh, and can change which is lowest."], "caution": "Some of these results are doubtful; see the notes after them.", "structure": {"origin_choice": 2, "cell": {"a": 4.532, "c": 9.864}, "sites": [["Ca", "2c", 0.25, 0.25, 0.2374], ["Rh", "2a", 0.75, 0.25, 0], ["Bi", "2b", 0.75, 0.25, 0.5], ["Bi", "2c", 0.25, 0.25, 0.8484]], "relaxed_in": "r²SCAN+rVV10", "starting_structure": "a calculated one from the Alexandria database"}, "values": {"sites": {"Ca": {"Vzz_1e21_V_per_m2": -1.2, "asymmetry": 0.0, "isotope": "43Ca", "quadrupole_coupling_size_MHz": 1.18, "highest_NQR_line_MHz": 0.253}, "Rh": {"Vzz_1e21_V_per_m2": -0.66, "asymmetry": 0.0}, "Bi1": {"Vzz_1e21_V_per_m2": -75.2, "asymmetry": 0.0, "Vzz_axis": "along c", "isotope": "209Bi", "quadrupole_coupling_size_MHz": 767, "highest_NQR_line_MHz": 128}, "Bi2": {"Vzz_1e21_V_per_m2": 12.3, "asymmetry": 0.0, "Vzz_axis": "along c", "isotope": "209Bi", "quadrupole_coupling_size_MHz": 126, "highest_NQR_line_MHz": 21.0}}}, "ground_state": {"method": "r²SCAN+rVV10", "program": "dft", "energy_above_hull_meV_per_atom": 32, "magnetic_order": "ferromagnetic", "kind_of_order_is_decided_in_this_method": false}, "notes_on_the_results": {"notes": ["By Löwdin's projections, Bi1's p orbital along the axis of Vzz holds 1.42 electrons, and the two across it 1.00 each on average; Bi2's p orbital along the axis of Vzz holds 1.09 electrons, and the two across it 1.16 each on average. These counts move charge from anions to cations, so they compare only between sites with like neighbours, and to about 0.03 electron. In our tests such counts followed large changes of a gradient, but not always those of about 10%.", "At Ca and Rh, a coarser mesh of k-points may change the gradient by up to a quarter, or by 0.04 × 10²¹ V/m² where it is small.", "The remaining notes are on the crystal's structure and ground state.", "The magnetic order is undecided, since the lowest states are too close to rank with confidence. DFT often gives a metal weak moments that the real one lacks, so this one's may not be real."]}, "run_times": {"this_property": ["r²SCAN+rVV10 single point with electric field gradients, 2 runs (8 atoms, spin-polarised, 800 eV cutoff): 78 s (968 k-points) and 2.2 min (1,960 k-points) on 16 vCPUs (AMD EPYC).", "r²SCAN+rVV10 single point (8 atoms, 512 k-points, spin-polarised): 28 s on 16 vCPUs (AMD EPYC).", "Together these used 63 vCPU-minutes."]}}